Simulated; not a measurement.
{"fragment": "Al(CH3CH(CH2)CH3)I", "formula": "AlC4H9I", "abbreviations": {"CH3CH(CH2)CH3": "isobutyl, C4H9"}, "face": "θ-CuAl₂(001)", "about": "Part of a network of reactions for the thermal atomic layer deposition of CuAl2 on itself. The slab was cut from the crystal at rev-vdW-DF2's lattice (a = 6.044, c = 4.870 Å), and is 7.1 Å thick, with its lowest 55% of atoms held and Al outermost. In rev-vdW-DF2 it had the lowest surface energy of 29 endings of 9 low-index faces that aren't polar, each in its smallest cell, at chemical potentials midway between those of the film's equilibria with its two neighbouring solids. In rev-vdW-DF2's tests of this slab with Cl, CO and an adatom, a finer k-mesh than the energies' moved an energy of adsorption by up to 0.07 eV (5.8%), a wider cell (where the site was the same) by 0.02 eV (1.8%), and more held layers by 0.10 eV (8.0%), where the percentages are of those energies' mean size. The film is taken to be this form of the crystal, though it may grow in another, or be amorphous.", "method": "Plane-wave PAW DFT. rev-vdW-DF2 made the structures and vibrations, from starts that learned potentials proposed, and r²SCAN+rVV10, optB88-vdW and RPBE are single points on those structures. optB88-vdW is close kin to rev-vdW-DF2, so their agreement shows little, and RPBE has no dispersion, so it binds large fragments too weakly. A star marks what is adsorbed. Each fragment is alone in its cell on a clean face, where a film that grows is crowded and rough. Energies are electronic, with no zero-point energy unless they say so. The slab is Al64Cu24, with its lowest 48 atoms held, in a cell of 1.46 nm² by 25 Å, with a dipole correction. Its k-mesh is 3×3 for structures and 3×3 for energies, which are extrapolated from a Gaussian smearing of 0.2 eV. Each energy had a search for lower electronic states. rev-vdW-DF2's also tested for a magnet, and the other methods have spin only where it found one. Free molecules and solids were relaxed in rev-vdW-DF2 too, in cells and meshes of their own, and each method has one cutoff for them and the slab. Atoms count as bonded within 1.22 times the sum of their covalent radii plus 0.1 Å, and hollows of different stacking aren't told apart. Wavenumbers are with the slab held still, so by the reduced mass the stretch of a bond to one of its atoms is too low, by up to about half where that atom is much the lighter.", "search": "The learned potential PET-MAD relaxed 112 starts, which were made by docking it at random sites. It then tried 96 changes to the lowest. Another learned potential relaxed 144 more starts. DFT relaxed 5 of the proposed structures.", "known_errors": ["Against 9 binding energies of H, O and small molecules on Ru, Rh and Ir, derived from measurements, the mean absolute error was 0.33 eV (29% of the mean size) in rev-vdW-DF2, 0.49 (43%) in r²SCAN+rVV10, 0.33 (29%) in optB88-vdW and 0.29 (25%) in RPBE. In rev-vdW-DF2, all of them were too strong. RPBE's error is mostly that of NH₃ and two alkanes, which it binds too weakly or not at all. In rev-vdW-DF2, 7 differences between them of over 0.2 eV (0.61 on average) were 25% off, and 100% had the right sign. So rev-vdW-DF2 missed our pass mark (0.2 eV and 25%, with differences under 50% off and 85% right in sign). Trends between faces are barely tested. No measured case had a halogen, a precursor or a large ligand, or was on Mo or a compound.", "In all 26 whole reactions that were checked against tabulated enthalpies (of metal halides, carbonyls and RuO₄), all four methods put the way from the gaseous precursor to the film too far uphill, by a mean 1.6 to 1.9 eV a molecule (47% to 57% of the mean size). Their spread doesn't show this error, and how it's shared among the steps is unknown.", "A random 75 early fragments were searched again, about three times as hard and from another seed. In rev-vdW-DF2 that found a state over 0.1 eV lower (3% of a mean formation energy) in 6 of them, by at most 0.8 eV. The larger ones among them had had about 50 to 65 starts on PET-MAD, where later ones have 112."], "first_starts_that_became_something_else_on_PET-MAD": {"AlI* + CH3CH(CH2)CH3*": 4, "Al(CH3CH(CH2)CH3)* + I*": 3}, "formation_energy_eV": {"reaction": "Al(solid) + 4 CH4(g) + HI(g) → Al(CH3CH(CH2)CH3)I* + 4 H2(g)", "rev-vdW-DF2": 0.3, "r²SCAN+rVV10": 0.58, "optB88-vdW": 0.01, "RPBE": 1.66, "range": "1.65 eV, 259% of their mean size (0.57 eV without RPBE)", "signs": "too near zero to tell"}, "in_rev-vdW-DF2": {"bonded": "Al to 2 Al; I to 1 Al", "bonds_to_the_slab_Å": {"Al1–Al(s)": [2.6, 2.6], "I15–Al(s)": [2.79]}, "own_bonds_Å": {"Al1–C2": 2.0, "C2–C5": 1.54, "C5–C7": 1.53, "C5–C11": 1.53, "Al1–I15": 2.73}, "bader_charge_e": 0.07, "bader_charges_e": {"Al1": 1.53, "C2": -0.66, "C5": 0.09, "C7": 0.02, "C11": 0.01, "I15": -0.74}, "work_function_eV": {"clean": 4.06, "with_it": 4.16}, "largest_move_of_a_slab_atom_Å": 0.56, "poses_and_their_eV_above_it_on_the_structures_mesh": [["Al to 2 Al; I to 1 Al", 0.0], ["Al to 2 Al; I to 1 Al", 0.02], ["Al to 3 Al; I to 1 Al", 0.09]], "structure_Å": "Al1 0.00 0.00 2.21; C2 0.78 0.89 3.82; H3 0.96 1.95 3.54; H4 -0.04 0.91 4.56; C5 2.05 0.28 4.44; H6 2.26 0.83 5.37; C7 1.85 -1.19 4.81; H8 2.73 -1.60 5.32; H9 1.68 -1.80 3.90; H10 0.98 -1.33 5.47; C11 3.26 0.45 3.52; H12 3.43 1.51 3.26; H13 4.18 0.05 3.98; H14 3.10 -0.10 2.57; I15 -1.85 -1.87 2.96; Al(s) 1.13 -1.34 0.28; Al(s) -1.36 1.15 0.31; Al(s) -2.20 -2.20 0.20"}, "run_times": ["a search for a fragment's poses with the learned potential PET-MAD (103 atoms): 824 s on 16 vCPUs (AMD EPYC).", "relaxations with a learned potential, and not DFT (103 atoms): 33 s on one shared H100.", "rev-vdW-DF2 relaxation of a slab, 6 runs (88 to 103 atoms): 45 to 630 s each on 16 vCPUs (AMD EPYC, Intel Xeon).", "rev-vdW-DF2 single point on a slab, with a search for lower electronic states, 3 runs (88 to 103 atoms): 29 to 347 s each on 16 vCPUs (AMD EPYC).", "r²SCAN+rVV10 single point on a slab, with a search for lower electronic states, 2 runs (88 to 103 atoms): 112 to 155 s each on 16 vCPUs (AMD EPYC).", "optB88-vdW single point on a slab, with a search for lower electronic states, 2 runs (88 to 103 atoms): 32 to 131 s each on 16 vCPUs (AMD EPYC).", "RPBE single point on a slab, with a search for lower electronic states, 2 runs (88 to 103 atoms): 34 to 75 s each on 16 vCPUs (AMD EPYC, Intel Xeon).", "rev-vdW-DF2 force constants of an adsorbate by finite differences in the DFT code, 3 runs (103 atoms): 844 to 4,097 s each on 16 vCPUs (AMD EPYC, Intel Xeon)."]}